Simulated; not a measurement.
{"formula": "Cs2MnSnTe4", "space_group": "Fddd", "property": "refractive index and optical absorption", "method": {"name": "r²SCAN+rVV10 by independent particles, moved to HSE06's gap, without excitons, local fields, phonons or spin–orbit coupling", "program": "dft", "known_error": "We have no test on magnets, and in our tests on 54 other crystals with direct gaps over 1.2 eV, it missed the refractive index measured below the gap by 3% on average."}, "notes": ["In a magnet one shift for all transitions is crude, and those within an ion's own shell, which colour many such crystals, are missing. Its magnetic order, with its orbitals, has less symmetry than the given structure, and so adds to any difference between polarisations. Domains, or warmth, would average that part out. If p, d or f levels of Te form a band edge, spin–orbit coupling mixes them, which can brighten a weak or forbidden transition, though not one that parity forbids, and can shrink the spread between polarisations.", "Spin–orbit coupling, which is left out, narrows the band gap by an estimated 0.09 eV, and may move the onsets by as much.", "The onsets share the error of HSE06's gap. In our tests on eight chalcogenides of divalent manganese, HSE06 missed the measured gap by 0.3 eV on average, and was about 1 eV too narrow in the one oxide.", "The remaining notes are on the crystal's structure and ground state.", "Without a U, the gap in r²SCAN+rVV10 of a compound with moments on an open d shell can be several times too narrow.", "r²SCAN+rVV10 can choose the wrong magnetic order, or give one to a crystal that really has none."], "caution": "Some of these results are doubtful; see the notes after them.", "structure": {"origin_choice": 2, "cell": {"a": 6.768, "b": 14.936, "c": 25.973}, "sites": [["Cs", "16g", 0.125, 0.125, 0.4403], ["Mn", "8a", 0.125, 0.125, 0.125], ["Sn", "8b", 0.125, 0.125, 0.625], ["Te", "32h", 0.1241, 0.2751, 0.9363]], "relaxed_in": "r²SCAN+rVV10", "starting_structure": "a measured one from the Crystallography Open Database"}, "values": {"refractive_index_at_long_wavelengths": 2.47, "electronic_permittivity": 6.12, "refractive_index_at_589_nm": 2.92, "refractive_index_at_589_nm_by_polarisation": {"along a": 2.99, "along b": 2.7, "along c": 3.09}, "birefringence_at_long_wavelengths": 0.23, "birefringence_at_589_nm": 0.345, "abbe_number": null, "onset_of_direct_absorption_at_1_per_μm_eV": 1.73, "onset_above_band_gap_eV": 0.07, "onset_of_direct_absorption_at_10_per_μm_eV": 2.15, "direct_absorption_at_589_nm_per_μm": 8.6, "efficiency_of_an_ideal_solar_cell_0.5_μm_thick_by_direct_absorption_percent": 27.1}, "ground_state": {"method": "r²SCAN+rVV10", "program": "dft", "energy_above_hull_meV_per_atom": 4, "magnetic_order": "antiferromagnetic"}, "notes_on_the_results": {"notes": ["Every transition is moved up by 0.49 eV, which makes the least direct gap 1.67 eV, as in HSE06. That is also its band gap.", "The transition across r²SCAN+rVV10's least direct gap is weak: its Kane energy 2|p|²/m is 0.58 eV, as a mean over polarisations (0.00 along a, 0.53 along b and 1.2 along c). The first transition at that point whose mean Kane energy is 1 eV or more lies 0.05 eV higher.", "Some polarisation reaches 1 per μm at 1.70 eV, and at 1.87 eV all of them do, a spread of 0.17 eV. By axis, it is first reached at 1.87 eV along a, 1.82 eV along b and 1.70 eV along c.", "Up to 9 eV, the mean ε₂, smoothed, has peaks of 8.0 at 4.7 eV and 7.9 at 5.8 eV.", "Light of 589 nm lies above the direct gap, so the index there is the real part of a complex one, which we haven't tested and which can change fast with the wavelength. The mean index doesn't rise from 656 nm to 486, where it is 2.96 and 2.67, so it has no Abbe number.", "Sunlight (AM1.5G) offers 23.4 mA/cm² above the band gap of 1.67 eV, of which a film 500 nm thick on a mirror, with no reflection at its front, absorbs 21.5. With only the radiative loss of a perfect absorber with that gap, a film's efficiency would be 27.1%.", "The order of its spins splits polarisations that the given structure makes alike, so the spread of the onsets is unsure, and the birefringence may owe something to that order."]}, "run_times": {"this_property": ["HSE06 single point with band energies (32 atoms, 4 k-points, bands at 7 k-points, spin-polarised): 3.7 min on 32 vCPUs (AMD EPYC).", "r²SCAN+rVV10 single point with independent-particle optics (32 atoms, 48 k-points, 237 empty bands, spin-polarised): 2.0 h on 32 vCPUs (AMD EPYC).", "r²SCAN+rVV10 single point with independent-particle optics (32 atoms, 48 k-points, 1 k-point for the optics, 77 empty bands, spin-polarised): 5.5 min on 16 vCPUs (AMD EPYC).", "Together these used 68 vCPU-hours."]}}